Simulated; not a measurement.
{"formula": "CaPd8Al4", "space_group": "I4/mmm", "property": "orbital make-up of the electronic states", "method": {"name": "r²SCAN, with Löwdin's projections of the states", "program": "our DFT code", "known_error": "In our tests on 61 crystals, our DFT code and VASP agreed within 0.05 eV on a centre and 1 point on a share nine times in ten, but another choice of orbitals often changes a share by 10 to 60% of itself, and typically moves a centre by 0.1 eV, or by 0.3 for an early metal's d and 0.7 for a metal's p."}, "notes": ["Our DFT code projects the states on free atoms' orbitals, made orthogonal by Löwdin's method, and our own script averages over energy, so counts and shares are approximate.", "A shell's centre is the mean energy of the middle 80% of its filled states, over all its element's atoms, and its marks are the means around their 10% and 90% points. Its count includes its share of the bonds, so a formally empty shell has one too.", "Energies are from the Fermi level, and states are counted down to −12 eV, or −17 for Al 3p. A shell may have gaps between its marks, so its centre is a mean and needn't be a level. Weight in a distant band can pull a mark far out, and the centre too.", "Densities of states are of both spins, and are converged to about 5%, except beside narrow peaks and in dips. Those at the Fermi level are averaged over about 0.1 eV, so beside a steep edge they take in its tail.", "The rest of the states lies in shells that aren't named, such as most elements' outer s, or in no orbital, as between the atoms. Most metals' empty p shells aren't projected on, so their neighbours' counts and shares take in part of that weight.", "The empty d shell of Ca is projected on for the shares, and not for the counts.", "The d shell of Ca is wide enough to take in part of the neighbours' states, so its weight at the Fermi level can be too high."], "structure": {"cell": {"a": 8.742, "c": 5.332}, "sites": [["Ca", "2a", 0, 0, 0], ["Pd", "8i", 0.3386, 0, 0], ["Pd", "8j", 0.2769, 0.5, 0], ["Al", "8f", 0.25, 0.25, 0.25]], "relaxed_in": "r²SCAN", "starting_structure": "a calculated one from the Alexandria database"}, "values": {"filled_shells": {"Pd 4d": {"electrons_per_atom": 9.4, "centre_eV": -3.16, "lower_mark_eV": -4.9, "upper_mark_eV": -1.5}, "Al 3p": {"electrons_per_atom": 2.2, "centre_eV": -3.81, "lower_mark_eV": -6.9, "upper_mark_eV": -0.6}}, "states_at_the_fermi_level_per_eV_per_atom": 0.3, "mean_states_per_eV_per_atom_in_ranges_from_the_fermi_level": {"−1.5 to 0 eV": 0.52, "−0.3 to 0 eV": 0.33, "0 to 0.3 eV": 0.32, "0 to 1.5 eV": 0.35}, "shares_at_the_fermi_level_percent": {"Pd 4d": 40, "Al 3p": 35, "Ca 3d": 5, "the rest": 20}, "states_at_the_fermi_level_per_eV_per_atom_of_its_element": {"Ca 3d": 0.18, "Pd 4d": 0.19, "Al 3p": 0.34}}, "ground_state": {"method": "r²SCAN", "program": "our DFT code", "energy_above_hull_meV_per_atom": 61, "magnetic_order": "none"}, "notes_on_the_results": {"notes": ["Within 1.5 eV of the Fermi level the density of states, per eV and atom and averaged over about 0.1 eV, is highest (1.07) at the lower end of that range. Within 1.5 eV of the Fermi level it is lowest (0.29) at the upper end of that range."]}, "run_times": {"this_property": ["Our DFT code, r²SCAN single point with density of states, 2 runs (13 atoms, 8×8×8 k-mesh, 15×15×15 k-mesh for the density of states): 29 to 57 s each on 16 vCPUs.", "Of these, the runs added for the analysis of the shells (methods run: r²SCAN) used 15 vCPU-minutes.", "Of these, the runs added for the analysis of the Fermi level (methods run: r²SCAN) used 7.7 vCPU-minutes.", "A calculation may also rest on runs that weren't added for it."]}}